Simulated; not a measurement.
{"formula": "Cs2NaHoI6", "space_group": "I4/m", "property": "refractive index and optical absorption", "method": {"name": "r²SCAN+rVV10 by independent particles, moved to HSE06's gap, without excitons, local fields, phonons or spin–orbit coupling", "program": "our DFT code", "known_error": "We have no test with 4f electrons held in the core, and in our tests on 54 other crystals with direct gaps over 1.2 eV, it missed the refractive index measured below the gap by 3% on average."}, "notes": ["If p, d or f levels of I form a band edge, spin–orbit coupling mixes them, which can brighten a weak or forbidden transition, though not one that parity forbids. The 4f electrons of Ho are held in the core, so every transition from or to them is missing, and the real crystal can absorb light below these onsets.", "The onsets rest on HSE06's gap, which is too narrow in such halides, and leave out excitons, which lower a real edge and so take back part of that error. In our tests on five, that gap lay from 1.5 eV under the measured edge of absorption to 0.3 above it.", "Coordinates of k are in the reciprocal axes of the conventional cell.", "The remaining notes are on the crystal's structure and ground state.", "Ho is calculated as trivalent, with its 4f electrons held in the core, so their moment and levels are left out. Its PAW file is pslibrary's, regenerated with an added f projector that was set by agreement with VASP.", "The gap in r²SCAN+rVV10 is usually too narrow, but the 4f levels that are left out, above all Pr's and Tb's, can really lie inside a wide gap, and make the real one narrower still.", "With spin–orbit coupling a gap in r²SCAN+rVV10 is usually too narrow, so it needn't be nearer the real one than the gap without.", "The ground state's values with spin–orbit coupling are our DFT code's without it, plus the changes that VASP finds in r²SCAN, since our DFT code can't add it with our PAW files that hold 4f electrons in the core."], "caution": "Some of these results are doubtful; see the notes after them.", "structure": {"cell": {"a": 8.392, "c": 12.391}, "sites": [["Cs", "4d", 0, 0.5, 0.25], ["Na", "2a", 0, 0, 0], ["Ho", "2b", 0, 0, 0.5], ["I", "4e", 0, 0, 0.2571], ["I", "8h", 0.2019, 0.3063, 0]], "relaxed_in": "r²SCAN+rVV10", "starting_structure": "a calculated one, made by putting other elements into a structure from the Materials Project or the Crystallography Open Database and relaxing it with the learned potential PET-OMat"}, "values": {"refractive_index_at_long_wavelengths": 1.9, "electronic_permittivity": 3.61, "refractive_index_at_589_nm": 1.96, "birefringence_at_long_wavelengths": 0.005, "birefringence_at_589_nm": 0.005, "abbe_number": 21, "onset_of_direct_absorption_at_1_per_μm_eV": 4.55, "onset_above_band_gap_eV": 0.1, "onset_of_direct_absorption_at_10_per_μm_eV": 4.69, "direct_absorption_at_589_nm_per_μm": 0, "efficiency_of_an_ideal_solar_cell_0.5_μm_thick_by_direct_absorption_percent": 0.0}, "ground_state": {"method": "r²SCAN+rVV10", "program": "our DFT code", "energy_above_hull_meV_per_atom": 3, "magnetic_order_without_4f_moments": "none"}, "notes_on_the_results": {"notes": ["Every transition is moved up by 0.61 eV, which makes the least direct gap 4.45 eV, as in HSE06. That is also its band gap.", "The transition across r²SCAN+rVV10's least direct gap, at a point near k = (0.2, 0.2, 0), is forbidden or nearly so: its Kane energy 2|p|²/m is under 0.01 eV. The first transition at that point whose mean Kane energy is 1 eV or more lies 0.27 eV higher.", "The polarisations' onsets lie close together: their spread, from where one reaches 1 per μm to where all do, is 0.07 eV.", "Up to 11 eV, the mean ε₂, smoothed by 0.1 eV, has peaks of 4.9 at 4.9 eV and 6.5 at 7.7 eV.", "Spin–orbit coupling, which is left out, narrows the least direct gap by an estimated 0.30 eV, and may move the onsets by as much.", "The remaining notes are on the crystal's structure and ground state.", "The ground state's band edges weren't searched for again with spin–orbit coupling, so its gap with that may be too wide."]}, "run_times": {"this_property": ["Our DFT code, HSE06 single point with band energies (10 atoms, 16 k-points, bands at 4 k-points): 1.7 min on 16 vCPUs (Intel Xeon).", "Our DFT code, r²SCAN+rVV10 single point with independent-particle optics (10 atoms, 4×4×4 k-mesh, 147 bands, k·p interpolation between the k-points): 2.0 min on 4 vCPUs (Intel Xeon).", "Our DFT code, r²SCAN+rVV10 single point with independent-particle optics (10 atoms, 4×4×4 k-mesh, 1 k-point for the optics, 38 empty bands): 69 s on 4 vCPUs (Intel Xeon).", "Together these used 40 vCPU-minutes."]}}